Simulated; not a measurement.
{"material": "Fm-3m CaF₂(110) on Fm-3m Rh(110)", "what": "A dielectric film's permittivity, and the inverse capacitance of its ideal interface, calculated in r²SCAN+rVV10", "check_against_measurements": "The interface capacitance from this method failed its check against measurements, so it is only an ideal, abrupt interface's and shouldn't be taken for a real device's. On six measured capacitors it did worse than guessing, being about 60 m²/F too low for two of amorphous Al₂O₃, for which sapphire stood in, and from 7 too low to 9 too high for the others. The permittivities were far better than guessing, but also missed the bars that were set beforehand: the static one through a few crystals with soft modes, and the electronic one narrowly.", "cell": {"method": "Both lattices are from r²SCAN+rVV10 in VASP, and the electrode is strained to fit the film. This is the pair's smallest fit, whose faces needn't be those that would grow. The learned potential PET-MAD, with D3's dispersion, relaxed 32 placings and chose the endings and how the two lie. r²SCAN+rVV10 in our DFT code then relaxed the stack to 0.01 eV/Å, within any symmetry that it nearly had, and with the electrode's last 3 Å held where that potential left it. The DFT runs have no spin. It wasn't searched for unstable modes, and nothing tests whether the two would react.", "film": {"bulk_lattice_lengths_A": [5.427, 5.427, 5.427], "atoms": 33, "thickness_between_outer_atoms_A": 19.1, "plane_at_the_interface_before_relaxing": "1 Ca and 2 F"}, "electrode": {"bulk_lattice_lengths_A": [3.795, 3.795, 3.795], "atoms": 16, "thickness_between_outer_atoms_A": 9.1, "plane_at_the_interface_before_relaxing": "2 Rh", "strain_in_the_plane": "+1.1% and +1.1%"}, "shortest_distance_across": "2.28 Å, from the electrode's Rh to the film's F"}, "definitions": "The permittivity is along the film's normal. For a film of thickness t, 1/C per area is t/(ε ε₀) plus this one interface's inverse capacitance, and a capacitor's other interface adds its own. t counts from where the film would begin if all its atoms had the density of its middle, and each Å by which that plane is moved into the film adds 11.29/ε m²/F. A negative value only means that the film acts thinner than t. The added oxide thickness is the same quantity in Å of SiO₂. The electrode's imperfect screening is included. A small part of that, the Fermi level's rise within its bands, was worked out from its levels outside the program. Here t counts from 1.30 Å above the electrode's highest atom. Our DFT code's own output counts t from the input's dielectric_boundary, midway between the two sides, and lacks that small part, so it prints another value.", "with_relaxed_ions": {"method": "r²SCAN+rVV10, on 7×5 k-points with 0.15 eV of Gaussian smearing. A charged sheet over the film draws in 3×10¹² electrons per cm², and the values come from a straight line through the potential's change in the film. The ions relax in its field, at 0 K, with the film free along its normal and in shear but clamped in its plane. Constant forces cancel those that the first relaxation left.", "program": "Our DFT code (PAW, 500 eV)", "known_error": "The permittivity was a median of 4% from measurements at room temperature, on 39 crystals, but four of the five measured above 30 came out 18 to 110% too high. The inverse capacitance failed its check, and in trials on about 40 stacks a thicker film, a tighter relaxation or an electrode's finer k-mesh moved it by up to 0.8 m²/F, but for one that then fell into another structure.", "errors_from_the_lines_bend_and_any_leak_alone": {"permittivity": 0.005, "inverse_capacitance_m2_per_F": 0.01}, "static_permittivity": 6.93, "inverse_interface_capacitance_m2_per_F": 0.7, "added_oxide_thickness_A": 0.2}, "with_frozen_ions": {"method": "r²SCAN+rVV10, on 7×5 k-points with 0.15 eV of Gaussian smearing. A charged sheet over the film draws in 3×10¹² electrons per cm², and the values come from a straight line through the potential's change in the film. The ions are frozen.", "program": "Our DFT code (PAW, 500 eV)", "known_error": "The permittivity was 5% too high on average, against 36 measured crystals. This inverse capacitance wasn't compared with measurements. A k-mesh twice as fine moved it by up to 0.3 m²/F on ten electrodes. VASP repeated it within 0.5 on five of the six stacks that had a value in both codes.", "errors_from_the_lines_bend_and_any_leak_alone": {"permittivity": 0.0005, "inverse_capacitance_m2_per_F": 0.01}, "electronic_permittivity": 2.21, "inverse_interface_capacitance_m2_per_F": 1.1, "added_oxide_thickness_A": 0.4}, "bulk_crystal": {"method": "The dielectric response of the film's bulk crystal in r²SCAN+rVV10, along the film's normal, at 0 K and in a fixed cell", "program": "our DFT code", "known_error": "Against measurements, the electronic value was 5% too high on average (41 crystals). The static one was a median of 5% off (43), but up to 60% too high where a mode is soft, and over three times too high in rutile.", "pressure_at_this_lattice_GPa": -0.5, "static_permittivity": 7.05, "electronic_permittivity": 2.2}, "structure": {"about": "As relaxed above. The first 33 atoms are the film's.", "cell_in_the_plane_A": [[3.837, 0.0], [0.0, 5.427]], "symbols": "Ca F F Ca F F Ca F F Ca F F Ca F F Ca F F Ca F F Ca F F Ca F F Ca F F Ca F F Rh Rh Rh Rh Rh Rh Rh Rh Rh Rh Rh Rh Rh Rh Rh Rh", "positions_A": "0.00 5.43 36.28; 1.92 1.29 36.45; 1.92 4.14 36.45; 1.92 2.71 34.61; 0.00 4.06 34.50; 0.00 1.37 34.50; 0.00 5.43 32.59; 1.92 1.36 32.63; 1.92 4.07 32.63; 1.92 2.71 30.72; 0.00 4.07 30.70; 0.00 1.36 30.70; 0.00 0.00 28.79; 1.92 1.36 28.79; 1.92 4.07 28.79; 1.92 2.71 26.88; 0.00 4.07 26.88; 0.00 1.36 26.88; 0.00 0.00 24.97; 1.92 1.36 24.97; 1.92 4.07 24.97; 1.92 2.71 23.05; 0.00 4.07 23.06; 0.00 1.36 23.06; 3.84 0.00 21.15; 1.92 1.36 21.14; 1.92 4.07 21.14; 1.92 2.71 19.21; 3.84 4.07 19.24; 3.84 1.36 19.24; 3.84 5.43 17.37; 1.92 1.32 17.35; 1.92 4.11 17.35; 0.00 0.00 6.00; 1.92 1.36 7.17; 0.00 0.00 8.55; 1.92 4.07 9.88; 3.84 0.00 11.18; 1.92 4.07 12.54; 3.84 0.00 13.91; 1.92 4.05 15.07; 0.00 2.71 6.00; 1.92 4.07 7.17; 0.00 2.71 8.55; 1.92 1.36 9.88; 3.84 2.71 11.17; 1.92 1.36 12.54; 3.84 2.71 13.87; 1.92 1.37 15.07"}, "run_times": ["structure search with the learned potential PET-MAD and D3 (49 atoms): 88 s on 16 vCPUs (AMD EPYC).", "r²SCAN+rVV10 relaxation of the stack in our DFT code (49 atoms): 61 s on 16 vCPUs (AMD EPYC).", "r²SCAN+rVV10 gating of the stack with frozen ions in our DFT code (49 atoms): 166 s on 16 vCPUs (AMD EPYC).", "r²SCAN+rVV10 gating of the stack with relaxed ions in our DFT code (49 atoms): 359 s on 16 vCPUs (AMD EPYC).", "r²SCAN+rVV10 dielectric response of the bulk crystal in our DFT code (3 atoms): 15 s on 16 vCPUs (AMD EPYC)."]}